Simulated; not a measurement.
{"formula": "MnCoGe", "space_group": "P-62m", "property": "orbital make-up of the electronic states", "method": {"name": "r²SCAN, with Löwdin's projections of the states", "program": "our DFT code", "known_error": "In our tests on 61 crystals, our DFT code and VASP agreed within 0.05 eV on a centre and 1 point on a share nine times in ten, but another choice of orbitals often changes a share by 10 to 60% of itself, and typically moves a centre by 0.1 eV, or by 0.3 for an early metal's d and 0.7 for a metal's p."}, "notes": ["Our DFT code projects the states on free atoms' orbitals, made orthogonal by Löwdin's method, and our own script averages over energy, so counts and shares are approximate.", "A shell's centre is the mean energy of the middle 80% of its filled states, over all its element's atoms, and its marks are the means around their 10% and 90% points. Its count includes its share of the bonds, so a formally empty shell has one too.", "Energies are from the Fermi level, and states are counted down to −12 eV, or −17 for Ge 4s and Ge 4p. A shell may have gaps between its marks, so its centre is a mean and needn't be a level. Weight in a distant band can pull a mark far out, and the centre too.", "Densities of states are of both spins, and are converged to about 5%, except beside narrow peaks and in dips. Those at the Fermi level are averaged over about 0.1 eV, so beside a steep edge they take in its tail.", "The rest of the states lies in shells that aren't named, such as most elements' outer s, or in no orbital, as between the atoms. Most metals' empty p shells aren't projected on, so their neighbours' counts and shares take in part of that weight.", "The remaining notes are on the crystal's structure and ground state.", "r²SCAN can give a metal moments that are too large, or that the real one lacks, and can choose the wrong order.", "r²SCAN's large moments on Mn made several metals' volumes over 5% too large in our tests."], "values": {"filled_shells": {"Mn 3d": {"electrons_per_atom": 5.7, "centre_eV": -3.3, "lower_mark_eV": -5.2, "upper_mark_eV": -1.7}, "Co 3d": {"electrons_per_atom": 7.9, "centre_eV": -2.69, "lower_mark_eV": -4.7, "upper_mark_eV": -1.4}, "Ge 4s": {"electrons_per_atom": 1.5, "centre_eV": -10.17, "lower_mark_eV": -11.8, "upper_mark_eV": -5.2}, "Ge 4p": {"electrons_per_atom": 3.3, "centre_eV": -4.54, "lower_mark_eV": -6.9, "upper_mark_eV": -1.6}}, "states_at_the_fermi_level_per_eV_per_atom": 0.27, "mean_states_per_eV_per_atom_in_ranges_from_the_fermi_level": {"−1.5 to 0 eV": 0.41, "−0.3 to 0 eV": 0.24, "0 to 0.3 eV": 0.25, "0 to 1.5 eV": 0.83}, "shares_at_the_fermi_level_percent": {"Ge 4p": 30, "Mn 3d": 30, "Co 3d": 26, "Ge 4s": 6, "the rest": 8}, "states_at_the_fermi_level_per_eV_per_atom_of_its_element": {"Mn 3d": 0.24, "Co 3d": 0.21, "Ge 4s": 0.049, "Ge 4p": 0.24}}, "structure": {"cell": {"a": 6.469, "c": 3.261}, "sites": [["Mn", "3f", 0.4007, 0, 0], ["Co", "3g", 0.74, 0, 0.5], ["Ge", "1a", 0, 0, 0], ["Ge", "2d", "1/3", "2/3", 0.5]], "relaxed_in": "r²SCAN", "starting_structure": "a calculated one from the Alexandria database"}, "ground_state": {"method": "r²SCAN", "program": "our DFT code", "energy_above_hull_meV_per_atom": 0, "magnetic_order": "ferromagnetic"}, "notes_on_the_results": {"notes": ["Within 1.5 eV of the Fermi level the density of states, per eV and atom and averaged over about 0.1 eV, is highest (1.28) at +1.05 eV. It stays above half of that from +0.33 to +1.28 eV. Within 1.5 eV of the Fermi level it is lowest (0.19) at −0.55 eV."]}, "run_times": {"this_property": ["Our DFT code, r²SCAN single point with density of states (9 atoms, 539 k-points, 2,880-point k-mesh for the density of states, spin-polarised): 56 s on 16 vCPUs (AMD EPYC)."]}}